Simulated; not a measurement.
{"formula": "Ag2Cd3P10", "space_group": "R3m", "property": "point defect", "of": {"defect": "N on P's site", "site": ["P", "9b", 0.1773, 0.8227, 0.2408]}, "method": {"name": "HSE06 supercell at one k-point, with the atoms held where r²SCAN left them after a search in PBEsol, and corrected for its size", "program": "VASP 6.6.1, with our DFT code for the band gap and the permittivities, and pydefect 0.10.1 for the correction"}, "notes": ["An electron that might trap itself beside it wasn't sought. Only the nearest neighbours are listed, so longer bonds may be left out.", "The remaining notes are on the crystal's structure and ground state.", "The gap in r²SCAN is typically 20 to 30% too narrow, by our tests."], "structure": {"cell": {"a": 7.642, "c": 18.471}, "sites": [["Ag", "3a", 0, 0, 0], ["Ag", "3a", 0, 0, 0.4004], ["Cd", "9b", 0.1288, 0.8712, 0.8713], ["P", "3a", 0, 0, 0.5343], ["P", "9b", 0.1598, 0.8402, 0.7293], ["P", "9b", 0.1773, 0.8227, 0.2408], ["P", "9b", 0.1782, 0.8218, 0.3592]], "relaxed_in": "r²SCAN", "starting_structure": "a guess, made by putting other elements into another crystal's structure, and relaxing or resizing it with learned potentials"}, "values": {"host_band_gap_eV": 1.53, "stable_charges": [0], "transition_levels": []}, "ground_state": {"method": "r²SCAN", "program": "our DFT code", "energy_above_hull_meV_per_atom": 0, "magnetic_order": "none"}, "notes_on_the_results": {"notes": ["Charges from +2 to −2 were calculated, in a supercell of 60 atoms whose images lie 10.8 Å apart. There, at one mean-value k-point, away from Γ, VASP relaxed 19 defect structures with PBEsol, and then, with r²SCAN, the best at each charge that the defect held. A relaxation stops, often at its first step in the second functional, once it is predicted to gain under 4 meV more in the first or 8 meV in the second, and that gain is counted. One that runs out of steps may have up to 50 meV left. The size correction (after Kumagai and Oba) uses a static permittivity of 12.7 to 12.9 by axis. Of three sites it is on the one that is lowest at a charge of 0, by 0.22 and 0.31 eV in PBEsol. Its other charges were started only there, and on another site its levels may differ. Of the four sites that P has, only three were calculated.", "VASP then ran HSE06 on two of the defect's structures and on the perfect cell, with the atoms held. Those are the states that were stable in r²SCAN or might become so, and the hybrid hasn't tested any other charge. The valence-band top is the perfect cell's highest level, moved by r²SCAN's step from its k-point to the true top, and the gap of 1.5 eV is HSE06's by our DFT code.", "The defect is neutral at every Fermi level, with no level found in the gap. No positive state was found to be stable in the gap. No negative state was found to be stable in the gap (though the crossing (0/−1) lies only 0.28 eV inside the conduction band).", "Counting from the valence-band top, the study from r²SCAN's energies, in the same gap, has no level in the gap.", "At a charge of 0, it has 2 P at 1.73 Å and 2 Cd at 2.64 Å, where P had 2 P at 2.19 Å and 2 Cd at 2.63 Å, and lies 0.3 Å off the site."], "on_the_method": {"known_error": "This sort of defect wasn't checked systematically, but donors' levels deeper than 0.1 eV were 0.3 eV from measured ones on average, and anion vacancies' 0.5 eV."}}, "run_times": {"this_property": ["Our DFT code, r²SCAN single point (15 atoms, 3×3×3 k-mesh): 4 s on 4 vCPUs (AMD EPYC).", "Our DFT code, HSE06 single point with band energies (15 atoms, 4×4×4 k-mesh, bands at 1 k-point): 99 s on 16 vCPUs (Intel Xeon).", "Our DFT code, r²SCAN single point with band energies (15 atoms, 4×4×4 k-mesh, bands at 4 k-points): 8 s on 4 vCPUs (AMD EPYC).", "Our DFT code, r²SCAN DFPT Γ-point phonons, permittivity and Born charges with their ground state (15 atoms, 4×4×4 k-mesh, further k-points of its own for the field's response): 64 s on 16 vCPUs (Intel Xeon).", "pydefect, finite-size charge corrections, 18 runs: 1 to 3 s each on 4 vCPUs, summing to 36 s.", "Its runs, timed or not, include those on the perfect crystal, and the semilocal search for the defect's structures."]}}